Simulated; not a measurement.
{"series": "Loss of Cl from MMeCl2 as a radical, in the gas", "what_changes": "the central atom, M", "about": "These values are gathered from the members' own records, and the series may have further members that aren't given here. A pair of members is compared in the methods that have both. The methods disagree on it if two put it in opposite orders, each by more than any stated margin, and it's otherwise too close to tell if one is within that margin. Signs are counted likewise. A percentage is null where the mean size is within the margin. Agreement between methods doesn't show that they're right.", "quantities": [{"quantity": "the reaction's enthalpy at 298 K, in kJ/mol", "methods_and_checks": ["Single points, in Gaussian bases, on PBE0-D3(BJ) structures, with shared vibrational and spin–orbit terms. CCSD(T) is in a triple-zeta basis, with MP2's correction to quadruple zeta. A member may never have been made. The check that follows covers only the members that are marked as within it. On 36 measured main-group bond enthalpies (nearly all to H, halogens or alkyls, and none of them to Ga or In), ωB97M-V is off by a mean of 10 kJ/mol (3.1%), and passes the marks that were set beforehand."], "members": [{"member": "BMeCl2", "ωB97M-V": 515.7, "PBE0-D3(BJ)": 500.9, "r²SCAN-D4": 494.7, "ωB97M(2)": 510.3, "CCSD(T)": 501.8}, {"member": "AlMeCl2", "ωB97M-V": 503.8, "PBE0-D3(BJ)": 483.7, "r²SCAN-D4": 488.6, "ωB97M(2)": 496.5, "CCSD(T)": 493.6}, {"member": "GaMeCl2", "ωB97M-V": 425.6, "PBE0-D3(BJ)": 420.9, "r²SCAN-D4": 421.8, "ωB97M(2)": 428.3, "CCSD(T)": 426.3}, {"member": "InMeCl2", "ωB97M-V": 388.6, "PBE0-D3(BJ)": 379.2, "r²SCAN-D4": 378.6, "ωB97M(2)": 386.2, "CCSD(T)": 378.8}], "agreement": {"margin": 4.0, "all methods": {"on_each_member's_sign": {"agree": 4, "disagree": 0}, "on_each_pair's_order": {"agree": 6, "disagree": 0}}, "PBE0-D3(BJ) against ωB97M-V": {"on_each_member's_sign": {"agree": 4, "disagree": 0}, "on_each_pair's_order": {"agree": 6, "disagree": 0}, "mean_difference": -12.3, "mean_absolute_difference_as_percent_of_the_mean_size": 2.7, "mean_absolute_difference_in_changes_between_members_as_percent_of_their_mean_size": 11.2}, "r²SCAN-D4 against ωB97M-V": {"on_each_member's_sign": {"agree": 4, "disagree": 0}, "on_each_pair's_order": {"agree": 6, "disagree": 0}, "mean_difference": -12.5, "mean_absolute_difference_as_percent_of_the_mean_size": 2.7, "mean_absolute_difference_in_changes_between_members_as_percent_of_their_mean_size": 12.4}, "ωB97M(2) against ωB97M-V": {"on_each_member's_sign": {"agree": 4, "disagree": 0}, "on_each_pair's_order": {"agree": 6, "disagree": 0}, "mean_difference": -3.1, "mean_absolute_difference_as_percent_of_the_mean_size": 1.0, "mean_absolute_difference_in_changes_between_members_as_percent_of_their_mean_size": 7.2}, "CCSD(T) against ωB97M-V": {"on_each_member's_sign": {"agree": 4, "disagree": 0}, "on_each_pair's_order": {"agree": 6, "disagree": 0}, "mean_difference": -8.3, "mean_absolute_difference_as_percent_of_the_mean_size": 1.9, "mean_absolute_difference_in_changes_between_members_as_percent_of_their_mean_size": 9.6}}}, {"quantity": "the length of the bond that breaks, in Å", "methods_and_checks": ["Relaxed in PBE0-D3(BJ), in the DFT code. On 33 measured gas-phase bond lengths, PBE0-D3(BJ) is off by a mean of 0.009 Å (0.5%), and passes the marks that were set beforehand."], "members": [{"member": "BMeCl2", "PBE0-D3(BJ)": 1.751}, {"member": "AlMeCl2", "PBE0-D3(BJ)": 2.09}, {"member": "GaMeCl2", "PBE0-D3(BJ)": 2.13}, {"member": "InMeCl2", "PBE0-D3(BJ)": 2.325}]}]}